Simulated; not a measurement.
{"formula": "Pr5Sn3", "space_group": "P6_3/mcm", "property": "plasma frequency and Fermi velocity", "method": {"name": "r²SCAN", "program": "Our DFT code and BoltzTraP2 26.3.1", "known_error": "In our tests on 28 metals, its plasma frequencies missed the measured ones by 13% in the median and were mostly too high, most of all in the magnets Fe and FeSn, at 1.7 and 2.6 times the measured."}, "notes": ["BoltzTraP2 interpolated the bands from 240 irreducible k-points. The sums over the Fermi surface are at 300 K, without spin–orbit coupling. The plasma frequency is Drude's, unscreened. All electrons are taken to have one mean free path λ, which isn't calculated. Correlations that make electrons heavier are left out.", "These are the figures of the magnetic order that is given, and can change much with that order.", "The remaining notes are on the crystal's structure and ground state.", "Pr is calculated as trivalent, with its 4f electrons held in the core, so their moment and levels are left out. Its PAW file is pslibrary's, regenerated with an added f projector that was set by agreement with VASP.", "The ground state's values with spin–orbit coupling are our DFT code's without it, plus the changes that VASP finds in r²SCAN, since our DFT code can't add it with our PAW files that hold 4f electrons in the core."], "caution": "The crystal's structure or ground state is in some doubt; see the notes after the results.", "values": {"plasma_frequency_eV": 1.53, "rms_fermi_velocity_1e5_m_per_s": 2.01, "resistivity_times_mean_free_path_1e-16_ohm_m2": 46.5, "lowest_plasma_frequency_eV": 1.49, "highest_plasma_frequency_eV": 1.59, "resistivity_times_mean_free_path_along_best_axis_1e-16_ohm_m2": 38.6, "resistivity_times_mean_free_path_along_worst_axis_1e-16_ohm_m2": 51.8, "spin_polarisation_of_current_percent": 38}, "structure": {"cell": {"a": 9.372, "c": 6.945}, "sites": [["Pr", "4d", "1/3", "2/3", 0], ["Pr", "6g", 0.2432, 0, 0.25], ["Sn", "6g", 0.6067, 0, 0.25]], "relaxed_in": "r²SCAN", "starting_structure": "a calculated one from the Materials Project"}, "ground_state": {"method": "r²SCAN", "program": "our DFT code", "energy_above_hull_meV_per_atom": 0, "magnetic_order_without_4f_moments": "ferromagnetic", "kind_of_order_is_decided_in_this_method": false}, "notes_on_the_results": {"notes": ["The plasma frequency is 1.49 eV in the ab plane and 1.59 along c, with a root mean square of 1.53.", "The resistivity times λ is 51.8 × 10⁻¹⁶ Ω m² in the ab plane and 38.6 along c, with a harmonic mean of 46.5.", "The mean plasma frequency is 1.27 eV for the majority spin and 0.85 eV for the minority spin, which add in squares. In these sums the two spins have 0.32 and 0.41 states per eV and atom, with root-mean-square velocities of 2.54 and 1.49 × 10⁵ m/s. With one relaxation time, the current's spin polarisation is 38%, in favour of the majority spin.", "The remaining notes are on the crystal's structure and ground state.", "DFT often gives a metal weak moments, outside its 4f shells, that the real one lacks, so this one's may not be real."]}, "run_times": {"this_property": ["Our DFT code, r²SCAN single point with band energies, 7 runs (16 atoms, 189 k-points, spin-polarised): from 42 s (bands at 20 k-points) to 2.0 min (bands at 320 k-points) on 16 vCPUs (AMD EPYC), summing to 9.5 min.", "BoltzTraP2, band interpolation and Boltzmann transport, 4 runs (16 atoms): from 3 s (18 bands, 20 irreducible k-points) to 4 s (19 bands, 240 irreducible k-points) on 4 vCPUs (Intel Xeon), summing to 13 s.", "Together these used 2.6 vCPU-hours."]}}